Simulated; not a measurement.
{"formula": "CsBa2SnS4Cl", "space_group": "P2_1/c", "property": "relaxed structure and ground state", "method": {"name": "r²SCAN", "program": "dft", "spin_orbit_shift_from": {"band gap": "r²SCAN+SOC", "formation energy": "r²SCAN+SOC"}, "in_general": "The crystal is relaxed with density functional theory in a plane-wave PAW code, using r²SCAN, a meta-GGA functional, with spin. DFT starts from a learned potential's guess (PET-MAD or PET-OMat) where that lies near the starting structure, and from the starting structure too where the guess goes far. A few collinear magnetic orders are tried wherever a moment survives, and the relaxation keeps the starting symmetry unless such an order lowers it. All this is at 0 K, for perfectly ordered crystals, without zero-point energy, spin–orbit coupling, a Hubbard U or long-range dispersion forces."}, "values": {"volume_Å3_per_atom": 31.47, "density_g_per_cm3": 4.05, "formation_energy_eV_per_atom": -1.832, "cohesive_energy_eV_per_atom": 4.18, "band_gap_eV": 3.14, "least_direct_gap_eV": 3.14, "formation_energy_with_spin_orbit_eV_per_atom": -1.831, "band_gap_with_spin_orbit_eV": 3.12, "magnetic_order": "none"}, "structure": {"cell": {"a": 10.039, "b": 8.904, "c": 12.676, "beta": 90.87}, "sites": [["Cs", "4e", 0.0223, 0.0853, 0.3278], ["Ba", "4e", 0.248, 0.6019, 0.4772], ["Ba", "4e", 0.4795, 0.095, 0.3216], ["Sn", "4e", 0.2586, 0.1875, 0.599], ["S", "4e", 0.0614, 0.1758, 0.0582], ["S", "4e", 0.282, 0.1262, 0.7829], ["S", "4e", 0.2845, 0.5375, 0.9993], ["S", "4e", 0.4455, 0.1579, 0.0624], ["Cl", "4e", 0.2853, 0.6697, 0.7245]], "relaxed_in": "r²SCAN", "starting_structure": "a measured one from the Crystallography Open Database", "before_relaxation": {"space_group": "P2_1/c", "cell": {"a": 9.946, "b": 8.793, "c": 12.532, "beta": 90.75}, "sites": [["Cs", "4e", 0.0214, 0.0842, 0.3283], ["Ba", "4e", 0.2477, 0.602, 0.4766], ["Ba", "4e", 0.4796, 0.0921, 0.3224], ["Sn", "4e", 0.2576, 0.1886, 0.5996], ["S", "4e", 0.0596, 0.1749, 0.0592], ["S", "4e", 0.2813, 0.1278, 0.7847], ["S", "4e", 0.2826, 0.5386, 0.9997], ["S", "4e", 0.4465, 0.1598, 0.0626], ["Cl", "4e", 0.2836, 0.6718, 0.726]]}}, "measured": ["Measured at 153 K: a = 9.946 Å, b = 8.793 Å, c = 12.532 Å and β = 90.75° (Li et al., Journal of Solid State Chemistry, 2015; COD 1561913). The relaxed volume is 3.4% larger. In the measured cell, the relaxed fractional coordinates put every atom within 0.04 Å of its measured place."], "notes_on_the_results": {"notes": ["Relaxed CsBa₂SnS₄Cl: space group P2_1/c, 36 atoms in the primitive cell, 31.47 Å³ per atom, 4.05 g/cm³", "Neighbours: Cs has 7 S at 3.54 to 4.02 Å, 2 Cl at 3.73 and 3.83 Å and 1 Sn at 3.85 Å. Ba1 has 6 S at 3.16 to 3.28 Å and 2 Cl at 3.21 and 3.82 Å. Ba2 has 6 S at 3.21 to 3.78 Å, 2 Cl at 3.22 and 3.29 Å and 1 Sn at 3.77 Å [1 more S at 4.22 Å]. Sn has 4 S at 2.37 to 2.40 Å [SnS₄ tetrahedron, angles 105 to 114°]. S1 has 1 Sn at 2.37 Å, 2 Ba at 3.20 and 3.28 Å and 3 Cs (1 at 3.54, 1 at 3.63 and 1 at 4.02 Å). S2 and S3 have 1 Sn at 2.39 to 2.40 Å, 3 Ba at 3.21 to 3.39 Å and 2 Cs at 3.56 to 3.84 Å. S4 has 1 Sn at 2.38 Å and 4 Ba (3 at 3.16 to 3.34 and 1 at 3.78 Å). Cl has 4 Ba (3 at 3.21 to 3.29 and 1 at 3.82 Å) and 2 Cs at 3.73 and 3.83 Å.", "Formation energy: −1.832 eV per atom, from bcc Cs (space group Im-3m), bcc Ba (space group Im-3m), grey Sn (space group Fd-3m), orthorhombic S₈ (space group Fddd) and Cl₂ molecules.", "Magnetism: no moments survive from a start with parallel spins.", "Band gap (r²SCAN): 3.14 eV, direct, at Γ. The valence bands are as high at the zone-boundary point k = (0, 0.5, 0.5), to within 0.01 eV. Here k is in the reciprocal axes of the conventional cell.", "Band gap in r²SCAN, with spin–orbit coupling: 3.12 eV, against 3.14 eV without it. With it the gap is direct, or nearly so.", "In r²SCAN the coupling raises the formation energy by 0.001 eV per atom, to −1.831."]}, "run_times": {"this_calculation": ["The learned potential PET-MAD, first guess at the structure, which DFT may not use (36 atoms): 11 s on 4 vCPUs (Intel Xeon).", "r²SCAN single point, 2 runs (36 atoms): 13 s (36 k-points) and 19 s (12 k-points, spin-polarised) on 16 vCPUs (AMD EPYC).", "r²SCAN single point (36 atoms, 8 k-points): 19 s on 4 vCPUs (Intel Xeon).", "r²SCAN relaxation (36 atoms, 12 k-points, 5 steps): 14 s on 16 vCPUs (AMD EPYC).", "r²SCAN single point with band energies, 3 runs (36 atoms, 12 k-points): from 19 s (bands at 28 k-points) to 26 s (bands at 10 k-points) on 16 vCPUs, summing to 67 s.", "r²SCAN+SOC single point with band energies (36 atoms, 8 k-points, bands at 11 k-points): 34 s on 16 vCPUs (AMD EPYC).", "Together these used 41 vCPU-minutes."]}}